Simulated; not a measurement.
{"formula": "Sn3PS4Cl3", "space_group": "R3", "property": "spin–orbit splittings at the band edges", "method": {"name": "r²SCAN with spin–orbit coupling", "program": "dft", "known_error": "In our tests on 11 semiconductors with no atom heavier than tellurium, r²SCAN's split-off energies were typically 5% under the measured ones (in Carrier and Wei, arXiv:cond-mat/0403409), while its gaps are usually too narrow, and its spin splittings have had only one test against measurement (Sakano et al., arXiv:1205.3005)."}, "notes": ["The bands, and so the gap, were made self-consistent with spin–orbit coupling, with no atom moved.", "Coordinates of k are in the reciprocal axes of the conventional cell.", "The remaining notes are on the crystal's structure and ground state.", "The gap in r²SCAN+rVV10 is typically 20 to 30% too narrow, by our tests."], "caution": "The crystal's structure or ground state is in some doubt; see the notes after the results.", "values": {"r²SCAN_gap_without_the_coupling_eV": 2.63, "r²SCAN_gap_with_the_coupling_eV": 2.54, "valence_top_at": "near k = (0.08, 0.33, 0.5)", "conduction_bottom_at": "near k = (0.15, 0.47, 0.31)", "valence_spin_splitting_meV": 20, "valence_spin_splitting_coefficient_α_eV_Å": 0.1, "conduction_spin_splitting_meV": 110}, "structure": {"cell": {"a": 14.283, "c": 5.535}, "sites": [["Sn", "9b", 0.1066, 0.8863, 0], ["P", "3a", 0, 0, 0.4646], ["S", "3a", 0, 0, 0.0801], ["S", "9b", 0.0437, 0.155, 0.5438], ["Cl", "9b", 0.1502, 0.7509, 0.65]], "relaxed_in": "r²SCAN+rVV10", "starting_structure": "a calculated one, made by putting other elements into a structure from the Materials Project or the Crystallography Open Database and relaxing it with the learned potential PET-OMat"}, "ground_state": {"method": "r²SCAN+rVV10", "program": "dft", "energy_above_hull_meV_per_atom": 89, "magnetic_order": "none"}, "notes_on_the_results": {"notes": ["Without the coupling, neither edge is a threefold level that lies clear of the other bands, so no split-off energy is given.", "Spins at the valence edge: the band's two branches lie 20 meV apart. The edge lies 0.194 Å⁻¹ from the zone-boundary point k = (0.5, 0, 0.5), where time reversal makes them meet, and 8.8 meV higher than the band there. Near that point they part by 2αk, with a linear coefficient α of 0.10 eV Å roughly along [0 1 −2], 0.08 roughly along [0 1 3], and under 0.05 at right angles to both. The spins mix Rashba's pattern with a radial one. Their component along any one axis makes up at most 59% of their squared length, with each direction of k weighted by its splitting squared. The points that are equivalent to it, or nearly, have other axes, and over them all the share is 35%. Rashba's pattern makes up 16% of the spins' squared length, with the same weights.", "Spins at the conduction edge: the band's two branches lie 110 meV apart. The edge is a valley away from the k-points at which time reversal makes them meet, so it has no linear coefficient. Of such points the band comes nearest to the edge at the zone-boundary point k = (0.5, 0.5, 0), 171 meV higher, near which its branches part by 2αk, with α of 0.25 eV Å roughly along [3 −1 −2], 0.09 roughly along [2 3 −1], and next to nothing at right angles to both.", "The remaining notes are on the crystal's structure and ground state.", "The crystal's relaxation moved far from the starting structure."]}, "run_times": {"this_property": ["r²SCAN single point, 2 runs (11 atoms): 11 s (32 k-points) and 20 s (128 k-points) on 4 vCPUs (Intel Xeon).", "r²SCAN single point with band energies, 2 runs (11 atoms, 32 k-points): 30 s (bands at 38 k-points) and 33 s (bands at 58 k-points) on 4 vCPUs (Intel Xeon).", "r²SCAN single point with band energies (11 atoms, 32 k-points, bands at 67 k-points): 9 s on 16 vCPUs (Intel Xeon).", "r²SCAN+SOC single point with band energies (11 atoms, 32 k-points, with a search for the band edges over many further k-points): 74 s on 16 vCPUs (Intel Xeon).", "Together these used 28 vCPU-minutes."]}}